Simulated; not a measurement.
{"formula": "Y8SiSe3S3", "space_group": "R-3m", "property": "optical response and colour of a metal", "method": {"name": "r²SCAN", "program": "dft", "known_error": "In our tests on 21 metals, its reflectance near 633 nm missed the measured one by 4 percentage points in the median, but by 19 to 28 in copper, TiN and AuAl₂, and in an earlier test by 38 in VN."}, "notes": ["The spectrum is that of independent particles, without local fields or spin–orbit coupling. The free electrons' damping isn't calculated, but taken as 0.1 eV. The transitions between bands are smeared by 0.1 eV, and their lifetimes, which would smooth peaks and dips, are left out.", "A reflectance is a flat surface's at normal incidence, and the colour is that of its mirror reflection in daylight. They and ε are means over polarisations. The film is free-standing and has that mean ε, and the sunlight is AM1.5G. The sphere is far smaller than the wavelength, and a value for a range is a mean over photon energy.", "The lowest plasmon is taken as the first energy at which ε₁ rises through zero with an ε₂ under 2, or under 5 if that zero is sharp. The strongest peak of energy loss can lie far higher. Over 8 eV ε₁ often grazes zero, so the plasmon can be many eV wide, and another zero could have counted. Its energy hasn't been tested against measurement."], "structure": {"cell": {"a": 7.955, "c": 19.773}, "sites": [["Y", "6c", 0, 0, 0.2574], ["Y", "18h", 0.1658, 0.8342, 0.5884], ["Si", "3a", 0, 0, 0], ["Se", "9d", 0.5, 0, 0.5], ["S", "9e", 0.5, 0, 0]], "relaxed_in": "r²SCAN", "starting_structure": "a calculated one from the Alexandria database"}, "values": {"unscreened_plasma_energy_of_free_electrons_eV": 2.59, "least_unscreened_plasma_energy_over_polarisations_eV": 2.13, "polarisation_of_plasmon_and_onset": "across c", "lowest_plasmon_eV": 16.74, "interband_onset_eV": null, "reflectance_percent": {"450 nm": 26, "550 nm": 35, "633 nm": 42, "650 nm": 46}, "permittivity_at_633_nm": {"ε1": -1.7, "ε2": 6.3}, "interband_ε2": {"0.5 eV": 66, "0.75 eV": 26, "1 eV": 21, "1.25 eV": 14, "1.5 eV": 12, "2 eV": 6.3, "3 eV": 4.8, "5 eV": 6.3}, "plasmonic_quality_−ε1/ε2_at_633_nm": 0.27, "colour_CIELAB": {"L*": 66, "a*": 3, "b*": 13, "C*": 13}, "sunlight_absorbed_by_an_opaque_piece_percent": 49, "daylight_through_a_10_nm_film_percent": 56, "width_of_hyperbolic_range_eV": 0.0, "absorption_of_a_small_sphere_in_water_um2_per_um3": {"400 to 700 nm": 30, "700 to 1350 nm": 11}, "mean_interband_ε2_from_800_to_2500_nm": 23}, "ground_state": {"method": "r²SCAN", "program": "dft", "energy_above_hull_meV_per_atom": 14, "magnetic_order": "none"}, "notes_on_the_results": {"notes": ["The free electrons' plasma energy is 2.59 eV (2.8 across c and 2.1 along c). The plasmon is given for light polarised across c, where the crystal conducts best. That polarisation's ε₁ first rises through zero at 2.29 eV, but with an ε₂ of 5.2 that is too damped to count as a plasmon. The lowest zero that is sharp, or has little loss, is the plasmon at 16.74 eV.", "Up to 8 eV, the mean ε₂ of the transitions between bands has a local peak of 6.5 at 6.0 eV. For light polarised across c, the ε₂ of the transitions between bands is already over 1 at 0.3 eV, the lowest energy that is looked at, so no onset is given. A clear window, in which it stays under 1 just above the plasmon, is looked for only where the plasmon lies under 5 eV.", "At 633 nm, depending on the polarisation, it reflects 41% across c and 44% along c, a contrast of 4 points by the unrounded values.", "Between 0.5 and 5 eV, a small sphere of it in water absorbs with its most prominent peak at 3.52 eV, where its cross-section for each volume is 35 μm² per μm³ and ε is 1.8 + 4.5i for the polarisation that absorbs most. The sphere's plasmon needs ε₁ near −3.5 and a small ε₂.", "From 2.30 eV to 2.40 eV, ε₁ is negative for one polarisation and positive for another. But to count as hyperbolic it has to be larger in size than ε₂ in both, and no such range is 0.05 eV wide. Within that stretch it comes nearest at 2.35 eV, where ε is 0.30 + 5.0i across c and −0.35 + 6.2i along c."]}, "run_times": {"this_property": ["r²SCAN single point with independent-particle optics (15 atoms, 6×6×6 k-mesh, 221 bands, k·p interpolation between the k-points): 2.6 min on 4 vCPUs (AMD EPYC)."]}}